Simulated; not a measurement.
{"formula": "Pd8P2S", "space_group": "C2/m", "property": "relaxed structure and formation energy", "method": {"name": "r²SCAN", "program": "dft", "known_error": "On compounds other than oxides and halides in our tests, it missed measured formation enthalpies by 0.06 eV per atom and volumes by 1.6% on average. Its competing phases and elements may have used any of our builds. Put on one zero, their energies agreed within 0.13 meV per atom in nine of ten, but about one magnetic run in fifty ended in another state."}, "notes": ["A learned potential took the relaxation's first steps, and DFT finished it. No distortion of lower symmetry was looked for, except any that an order of spins or orbitals brings, so the crystal may be unstable against one.", "The hull is built from a list of measured and predicted phases of these elements, in the same method. Most of those were relaxed by a learned potential and then loosely by DFT, which in a few left the potential's cell as it was.", "In our tests the cohesive energies of 22 transition metals missed by 0.4 eV per atom on average, and a compound carries its elements' errors in proportion.", "The states at the Fermi level are averaged over about 0.1 eV.", "A label such as Pd1 counts that element's sites, in the structure's order.", "Our list of phases has no other structure of this formula, so none was compared."], "structure": {"cell": {"a": 15.086, "b": 3.966, "c": 5.792, "beta": 110.58}, "sites": [["Pd", "4i", 0.0889, 0, 0.4566], ["Pd", "4i", 0.1817, 0, 0.9714], ["Pd", "4i", 0.2982, 0, 0.6703], ["Pd", "4i", 0.4573, 0, 0.1961], ["P", "4i", 0.3248, 0, 0.3096], ["S", "2a", 0, 0, 0]], "relaxed_in": "r²SCAN", "before_relaxation": {"source": "a calculated one from the Alexandria database", "space_group": "C2/m", "cell": {"a": 14.846, "b": 4, "c": 5.915, "beta": 110.16}, "sites": [["Pd", "4i", 0.0906, 0, 0.4639], ["Pd", "4i", 0.1791, 0, 0.9764], ["Pd", "4i", 0.2983, 0, 0.6739], ["Pd", "4i", 0.4612, 0, 0.2051], ["P", "4i", 0.3234, 0, 0.3114], ["S", "2a", 0, 0, 0]]}}, "values": {"formation_energy_eV_per_atom": -0.367, "energy_above_hull_meV_per_atom": 97, "cohesive_energy_eV_per_atom": 4.23, "band_gap_eV": 0.0, "states_at_fermi_level_per_eV_per_atom": 0.52, "unenhanced_sommerfeld_coefficient_mJ_per_K2_per_mol_of_atoms": 1.22, "density_g_per_cm3": 9.68, "volume_Å3_per_atom": 14.75, "magnetic_order": "none", "dimensions_of_bonding": 3, "is_polar": false, "nearest_neighbours_Å": {"Pd–P": 2.26, "Pd–S": 2.48}, "neighbours": {"Pd1": "2 P at 2.49 Å, 1 S at 2.51 Å and 9 Pd at 2.81 to 3.07 Å", "Pd2": "3 P (1 at 2.35 and 2 at 2.55 Å), 8 Pd at 2.79 to 2.88 Å and 1 S at 2.80 Å", "Pd3": "3 P (1 at 2.26 and 2 at 2.75 Å) and 8 Pd at 2.81 to 2.96 Å", "Pd4": "1 P at 2.31 Å, 2 S at 2.48 Å and 8 Pd at 2.80 to 3.15 Å", "P": "9 Pd at 2.26 to 2.75 Å", "S": "8 Pd (4 at 2.48, 2 at 2.51 and 2 at 2.80 Å) [distorted SPd₈ cube]"}, "lowest_mixture_of_other_formulas": [{"formula": "Pd3P", "space_group": "Pnma", "share_of_atoms": 0.606, "formation_energy_eV_per_atom": -0.509, "structure_is_from": "the Materials Project"}, {"formula": "Pd6P", "space_group": "P2_1/c", "share_of_atoms": 0.212, "formation_energy_eV_per_atom": -0.331, "structure_is_from": "the Materials Project"}, {"formula": "PdS", "space_group": "P4_2/m", "share_of_atoms": 0.182, "formation_energy_eV_per_atom": -0.467, "structure_is_from": "the Materials Project"}], "energy_above_that_mixture_meV_per_atom": 97}, "notes_on_the_results": {"notes": ["Through its 1 to 3 P and 0 to 2 S, each Pd shares edges with 2 to 6 Pd, and corners with 16 to 19 Pd (Pd–S/P–Pd 66 to 180°).", "The formation energy is relative to fcc Pd (ferromagnetic in r²SCAN, unlike the real metal; the moments lower that metal by about 10 meV per Pd atom), black P (measured enthalpies usually start from red P or else from white P, which lies higher) and orthorhombic S₈.", "No lower state came from starting with parallel spins."]}, "run_times": {"relaxation_and_ground_state": ["The learned potential PET-MAD, first guess at the structure, which DFT may not use (11 atoms): 17 s on 4 vCPUs (AMD EPYC).", "r²SCAN single point, 2 runs (11 atoms): 17 s (60 k-points, spin-polarised) and 17 s (200 k-points, light settings) on 4 vCPUs (Intel Xeon).", "r²SCAN single point, 3 runs (11 atoms): from 7 s to 14 s (both of those: 200 k-points, spin-polarised, light settings) on 16 vCPUs, summing to 28 s.", "r²SCAN relaxation (11 atoms, 240 k-points, 7 steps): 19 s on 16 vCPUs (Intel Xeon).", "r²SCAN single point with band energies (11 atoms, 336 k-points, bands at 372 k-points): 14 s on 16 vCPUs (Intel Xeon).", "Together these used 20 vCPU-minutes."]}}